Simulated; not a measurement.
{"series": "A free film of polar orthorhombic (Pca2₁) Hf0.5Zr0.5O2 with (111) faces, 5 layers of cations thick, at its crystal's own lattice, with n × (O replaced by 2 F) on each face of the cell", "what_changes": "the number n", "about": "These values are gathered from the members' own records, and the series may have further members that aren't given here. A pair of members is compared in the methods that have both. The methods disagree on it if two put it in opposite orders, each by more than any stated margin, and it's otherwise too close to tell if one is within that margin. Signs are counted likewise. A percentage is null where the mean size is within the margin. Agreement between methods doesn't show that they're right.", "quantities": [{"quantity": "the film's energy over the compound's usual crystal, against free HF and H2O at 0 K, in meV per cation", "methods_and_checks": ["Single points, in VASP unless another code is named, on r²SCAN+rVV10 structures that the learned potential PET-MAD searched, at 0 K with static nuclei. One-shot HSE06 is HSE06's energy and levels on r²SCAN+rVV10's orbitals, without self-consistency. It hasn't been checked against measurements. A search with twice the effort, from another seed, found a lower form, by over 0.02 J/m², in 3 of 34 films with an ending or moved ions that keep their phase. The largest gain was 0.09 J/m², or 8% of their mean surface energy. The records give the forms so found, but a film with no such start may have missed as much."], "members": [{"member": "n = 1", "note": "Its faces have over 11 μC/cm² of uncancelled charge.", "r²SCAN+rVV10": 261.2, "r²SCAN": 212.3, "PBEsol": 216.6, "LDA": 245.9, "one-shot HSE06": 206.8}, {"member": "n = 2", "note": "Its faces have over 11 μC/cm² of uncancelled charge.", "r²SCAN+rVV10": 66.3, "r²SCAN": 27.6, "PBEsol": 56.2, "LDA": 55.7, "one-shot HSE06": 48.5}, {"member": "n = 4", "note": "Its faces have over 11 μC/cm² of uncancelled charge.", "r²SCAN+rVV10": -247.2, "r²SCAN": -282.2, "PBEsol": -208.9, "LDA": -254.3, "one-shot HSE06": -226.2}], "agreement": {"margin": 3.0, "all methods": {"on_each_member's_sign": {"agree": 3, "disagree": 0}, "on_each_pair's_order": {"agree": 3, "disagree": 0}}, "r²SCAN against r²SCAN+rVV10": {"on_each_member's_sign": {"agree": 3, "disagree": 0}, "on_each_pair's_order": {"agree": 3, "disagree": 0}, "mean_difference": -40.9, "mean_absolute_difference_as_percent_of_the_mean_size": 21.3, "mean_absolute_difference_in_changes_between_members_as_percent_of_their_mean_size": 2.7}, "PBEsol against r²SCAN+rVV10": {"on_each_member's_sign": {"agree": 3, "disagree": 0}, "on_each_pair's_order": {"agree": 3, "disagree": 0}, "mean_difference": -5.47, "mean_absolute_difference_as_percent_of_the_mean_size": 16.2, "mean_absolute_difference_in_changes_between_members_as_percent_of_their_mean_size": 16.3}, "LDA against r²SCAN+rVV10": {"on_each_member's_sign": {"agree": 3, "disagree": 0}, "on_each_pair's_order": {"agree": 3, "disagree": 0}, "mean_difference": -11.0, "mean_absolute_difference_as_percent_of_the_mean_size": 5.7, "mean_absolute_difference_in_changes_between_members_as_percent_of_their_mean_size": 1.6}, "one-shot HSE06 against r²SCAN+rVV10": {"on_each_member's_sign": {"agree": 3, "disagree": 0}, "on_each_pair's_order": {"agree": 3, "disagree": 0}, "mean_difference": -17.1, "mean_absolute_difference_as_percent_of_the_mean_size": 16.2, "mean_absolute_difference_in_changes_between_members_as_percent_of_their_mean_size": 14.8}}}, {"quantity": "the film's gap, in eV", "methods_and_checks": ["Single points, in VASP unless another code is named, on r²SCAN+rVV10 structures that the learned potential PET-MAD searched, at 0 K with static nuclei. One-shot HSE06 is HSE06's energy and levels on r²SCAN+rVV10's orbitals, without self-consistency. The crystals' ionisation energies in HSE06, one-shot or self-consistent, against 9 from photoemission on oxides and GaN: 7% off on average (our mark is 10%), and 3 are too large in size; the changes between them are 71% off (mark 50%), and 24 of 27 go the right way. This missed our marks. A search with twice the effort, from another seed, found a lower form, by over 0.02 J/m², in 3 of 34 films with an ending or moved ions that keep their phase. The largest gain was 0.09 J/m², or 8% of their mean surface energy. The records give the forms so found, but a film with no such start may have missed as much. One-shot gaps are wider than self-consistent ones by 10% in TiO2, 32% in CeO2, and within 5% of them in our other compounds that had both."], "members": [{"member": "n = 1", "note": "Its faces have over 11 μC/cm² of uncancelled charge.", "r²SCAN+rVV10": 3.33, "one-shot HSE06": 4.57}, {"member": "n = 2", "note": "Its faces have over 11 μC/cm² of uncancelled charge.", "r²SCAN+rVV10": 3.01, "one-shot HSE06": 4.35}, {"member": "n = 4", "note": "Its faces have over 11 μC/cm² of uncancelled charge.", "r²SCAN+rVV10": 3.89, "one-shot HSE06": 5.18}], "agreement": {"margin": 0.05, "one-shot HSE06 against r²SCAN+rVV10": {"on_each_member's_sign": {"agree": 3, "disagree": 0}, "on_each_pair's_order": {"agree": 3, "disagree": 0}, "mean_difference": 1.29, "mean_absolute_difference_as_percent_of_the_mean_size": 37.8, "mean_absolute_difference_in_changes_between_members_as_percent_of_their_mean_size": 11.4}}}, {"quantity": "the energy of the change from the bare film, against free HF and H2O at 0 K, in eV for each (O replaced by 2 F)", "methods_and_checks": ["Single points, in VASP unless another code is named, on r²SCAN+rVV10 structures that the learned potential PET-MAD searched, at 0 K with static nuclei. One-shot HSE06 is HSE06's energy and levels on r²SCAN+rVV10's orbitals, without self-consistency. It hasn't been checked against measurements. A search with twice the effort, from another seed, found a lower form, by over 0.02 J/m², in 3 of 34 films with an ending or moved ions that keep their phase. The largest gain was 0.09 J/m², or 8% of their mean surface energy. The records give the forms so found, but a film with no such start may have missed as much."], "members": [{"member": "n = 1", "note": "Its faces have over 11 μC/cm² of uncancelled charge.", "r²SCAN+rVV10": -2.485, "r²SCAN": -2.427, "PBEsol": -2.212, "LDA": -2.48, "one-shot HSE06": -2.263}, {"member": "n = 2", "note": "Its faces have over 11 μC/cm² of uncancelled charge.", "r²SCAN+rVV10": -2.217, "r²SCAN": -2.138, "PBEsol": -1.907, "LDA": -2.19, "one-shot HSE06": -1.923}, {"member": "n = 4", "note": "Its faces have over 11 μC/cm² of uncancelled charge.", "r²SCAN+rVV10": -1.892, "r²SCAN": -1.843, "PBEsol": -1.617, "LDA": -1.87, "one-shot HSE06": -1.648}], "agreement": {"margin": 0.03, "all methods": {"on_each_member's_sign": {"agree": 3, "disagree": 0}, "on_each_pair's_order": {"agree": 3, "disagree": 0}}, "r²SCAN against r²SCAN+rVV10": {"on_each_member's_sign": {"agree": 3, "disagree": 0}, "on_each_pair's_order": {"agree": 3, "disagree": 0}, "mean_difference": 0.062, "mean_absolute_difference_as_percent_of_the_mean_size": 2.8, "mean_absolute_difference_in_changes_between_members_as_percent_of_their_mean_size": 5.1}, "PBEsol against r²SCAN+rVV10": {"on_each_member's_sign": {"agree": 3, "disagree": 0}, "on_each_pair's_order": {"agree": 3, "disagree": 0}, "mean_difference": 0.286, "mean_absolute_difference_as_percent_of_the_mean_size": 13.0, "mean_absolute_difference_in_changes_between_members_as_percent_of_their_mean_size": 6.2}, "LDA against r²SCAN+rVV10": {"on_each_member's_sign": {"agree": 3, "disagree": 0}, "on_each_pair's_order": {"agree": 3, "disagree": 0}, "mean_difference": 0.018, "mean_absolute_difference_as_percent_of_the_mean_size": 0.8, "mean_absolute_difference_in_changes_between_members_as_percent_of_their_mean_size": 3.7}, "one-shot HSE06 against r²SCAN+rVV10": {"on_each_member's_sign": {"agree": 3, "disagree": 0}, "on_each_pair's_order": {"agree": 3, "disagree": 0}, "mean_difference": 0.253, "mean_absolute_difference_as_percent_of_the_mean_size": 11.5, "mean_absolute_difference_in_changes_between_members_as_percent_of_their_mean_size": 12.1}}}, {"quantity": "the vacuum's level beside the polarisation's negative face, over that beside its positive one, in eV", "methods_and_checks": ["Single points, in VASP unless another code is named, on r²SCAN+rVV10 structures that the learned potential PET-MAD searched, at 0 K with static nuclei. One-shot HSE06 is HSE06's energy and levels on r²SCAN+rVV10's orbitals, without self-consistency. It hasn't been checked against measurements. A search with twice the effort, from another seed, found a lower form, by over 0.02 J/m², in 3 of 34 films with an ending or moved ions that keep their phase. The largest gain was 0.09 J/m², or 8% of their mean surface energy. The records give the forms so found, but a film with no such start may have missed as much."], "members": [{"member": "n = 1", "note": "Its faces have over 11 μC/cm² of uncancelled charge.", "r²SCAN+rVV10": 1.49, "r²SCAN": 1.49, "PBEsol": 1.36, "LDA": 1.36}, {"member": "n = 2", "note": "Its faces have over 11 μC/cm² of uncancelled charge.", "r²SCAN+rVV10": 3.16, "r²SCAN": 3.17, "PBEsol": 2.88, "LDA": 2.88}, {"member": "n = 4", "note": "Its faces have over 11 μC/cm² of uncancelled charge.", "r²SCAN+rVV10": 0.5, "r²SCAN": 0.5, "PBEsol": 0.46, "LDA": 0.45}], "agreement": {"margin": 0.05, "all methods": {"on_each_member's_sign": {"agree": 3, "disagree": 0}, "on_each_pair's_order": {"agree": 3, "disagree": 0}}, "r²SCAN against r²SCAN+rVV10": {"on_each_member's_sign": {"agree": 3, "disagree": 0}, "on_each_pair's_order": {"agree": 3, "disagree": 0}, "mean_difference": 0.00333, "mean_absolute_difference_as_percent_of_the_mean_size": 0.2, "mean_absolute_difference_in_changes_between_members_as_percent_of_their_mean_size": 0.4}, "PBEsol against r²SCAN+rVV10": {"on_each_member's_sign": {"agree": 3, "disagree": 0}, "on_each_pair's_order": {"agree": 3, "disagree": 0}, "mean_difference": -0.15, "mean_absolute_difference_as_percent_of_the_mean_size": 8.7, "mean_absolute_difference_in_changes_between_members_as_percent_of_their_mean_size": 9.0}, "LDA against r²SCAN+rVV10": {"on_each_member's_sign": {"agree": 3, "disagree": 0}, "on_each_pair's_order": {"agree": 3, "disagree": 0}, "mean_difference": -0.153, "mean_absolute_difference_as_percent_of_the_mean_size": 8.9, "mean_absolute_difference_in_changes_between_members_as_percent_of_their_mean_size": 8.6}}}, {"quantity": "the polar shift in the film's middle, as a percentage of the crystal's", "methods_and_checks": ["Single points, in VASP unless another code is named, on r²SCAN+rVV10 structures that the learned potential PET-MAD searched, at 0 K with static nuclei. One-shot HSE06 is HSE06's energy and levels on r²SCAN+rVV10's orbitals, without self-consistency. It hasn't been checked against measurements. A search with twice the effort, from another seed, found a lower form, by over 0.02 J/m², in 3 of 34 films with an ending or moved ions that keep their phase. The largest gain was 0.09 J/m², or 8% of their mean surface energy. The records give the forms so found, but a film with no such start may have missed as much."], "members": [{"member": "n = 1", "note": "Its faces have over 11 μC/cm² of uncancelled charge.", "r²SCAN+rVV10": 70.0}, {"member": "n = 2", "note": "Its faces have over 11 μC/cm² of uncancelled charge.", "r²SCAN+rVV10": 76.0}, {"member": "n = 4", "note": "Its faces have over 11 μC/cm² of uncancelled charge.", "r²SCAN+rVV10": 81.0}]}]}